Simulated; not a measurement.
{"formula": "Ti15TaO32", "space_group": "P-4m2", "property": "electric field gradients and quadrupole couplings", "method": {"name": "r²SCAN+U (U = 1.4 eV on Ti)", "program": "dft", "known_error": "In our tests on 74 crystals, none a known magnet or with a U, 83 quadrupole couplings lay typically 10% from the measured ones, but small ones can be far off, and in four salts with nearly degenerate d orbitals Fe's Mössbauer splittings were mostly 1.6 to 3 times too large."}, "notes": ["The gradients are for atoms at rest. Vzz is the tensor's principal value of largest size. A coupling is the size of eQVzz/h, for the isotope's tabulated quadrupole moment Q (Stone, IAEA, INDC(NDS)-0833, 2021). A site's number counts its element's sites in the structure's order.", "Spin–orbit coupling is left out, which can move the gradients at and beside Ta. In our tests it moved some heavy elements' by next to nothing, and Bi's in Bi₂Se₃ by over half."], "caution": "Some of these results are doubtful; see the notes after them.", "values": {"sites": {"Ti1": {"Vzz_1e21_V_per_m2": 1.13, "asymmetry": 0.0, "Vzz_axis": "along c (towards a neighbouring O)", "isotope": "49Ti", "quadrupole_coupling_size_MHz": 6.76, "highest_NQR_line_MHz": 1.45}, "Ti2": {"Vzz_1e21_V_per_m2": 1.49, "asymmetry": 0.99, "isotope": "49Ti", "quadrupole_coupling_size_MHz": 8.88, "highest_NQR_line_MHz": 1.7}, "Ti3": {"Vzz_1e21_V_per_m2": 1.31, "asymmetry": 0.19, "Vzz_axis": "at 88° to its shortest bond (to O)", "isotope": "49Ti", "quadrupole_coupling_size_MHz": 7.8, "highest_NQR_line_MHz": 1.67}, "Ti4": {"Vzz_1e21_V_per_m2": 1.49, "asymmetry": 0.03, "Vzz_axis": "along c (towards a neighbouring O)", "isotope": "49Ti", "quadrupole_coupling_size_MHz": 8.92, "highest_NQR_line_MHz": 1.91}, "Ti5": {"Vzz_1e21_V_per_m2": 1.96, "asymmetry": 0.85, "Vzz_axis": "at 82° to its shortest bond (to O)", "isotope": "49Ti", "quadrupole_coupling_size_MHz": 11.7, "highest_NQR_line_MHz": 2.31}, "Ta": {"Vzz_1e21_V_per_m2": 5.26, "asymmetry": 0.0, "isotope": "181Ta", "quadrupole_coupling_size_MHz": 403, "highest_NQR_line_MHz": 86.4}, "O1": {"Vzz_1e21_V_per_m2": 2.1, "asymmetry": 0.79, "isotope": "17O", "quadrupole_coupling_size_MHz": 1.3, "highest_NQR_line_MHz": 0.355}, "O2": {"Vzz_1e21_V_per_m2": 2.37, "asymmetry": 0.2, "isotope": "17O", "quadrupole_coupling_size_MHz": 1.47, "highest_NQR_line_MHz": 0.436}, "O3": {"Vzz_1e21_V_per_m2": 1.9, "asymmetry": 0.79, "isotope": "17O", "quadrupole_coupling_size_MHz": 1.18, "highest_NQR_line_MHz": 0.322}, "O4": {"Vzz_1e21_V_per_m2": 2.37, "asymmetry": 0.86, "isotope": "17O", "quadrupole_coupling_size_MHz": 1.47, "highest_NQR_line_MHz": 0.398}, "O5": {"Vzz_1e21_V_per_m2": 1.99, "asymmetry": 0.87, "isotope": "17O", "quadrupole_coupling_size_MHz": 1.23, "highest_NQR_line_MHz": 0.333}, "O6": {"Vzz_1e21_V_per_m2": 1.96, "asymmetry": 0.79, "isotope": "17O", "quadrupole_coupling_size_MHz": 1.21, "highest_NQR_line_MHz": 0.332}, "O7": {"Vzz_1e21_V_per_m2": 2.21, "asymmetry": 0.81, "isotope": "17O", "quadrupole_coupling_size_MHz": 1.37, "highest_NQR_line_MHz": 0.373}, "O8": {"Vzz_1e21_V_per_m2": 1.97, "asymmetry": 0.75, "isotope": "17O", "quadrupole_coupling_size_MHz": 1.22, "highest_NQR_line_MHz": 0.337}, "O9": {"Vzz_1e21_V_per_m2": 1.95, "asymmetry": 0.87, "isotope": "17O", "quadrupole_coupling_size_MHz": 1.2, "highest_NQR_line_MHz": 0.325}}}, "structure": {"cell": {"a": 7.603, "c": 9.606}, "sites": [["Ti", "1a", 0, 0, 0], ["Ti", "2g", 0, 0.5, 0.0018], ["Ti", "4i", 0.2478, 0.2478, 0.5], ["Ti", "4j", 0.2492, 0, 0.7506], ["Ti", "4k", 0.2456, 0.5, 0.7428], ["Ta", "1b", 0.5, 0.5, 0], ["O", "2e", 0, 0, 0.207], ["O", "2f", 0.5, 0.5, 0.2091], ["O", "2g", 0, 0.5, 0.2064], ["O", "2g", 0, 0.5, 0.7915], ["O", "4j", 0.2496, 0, 0.5424], ["O", "4j", 0.2504, 0, 0.9575], ["O", "4k", 0.2491, 0.5, 0.9565], ["O", "4k", 0.2489, 0.5, 0.5418], ["O", "8l", 0.2497, 0.2497, 0.7068]], "relaxed_in": "r²SCAN+U (U = 1.4 eV on Ti)", "starting_structure": "a guess, made by putting other elements into another crystal's structure, and relaxing or resizing it with learned potentials"}, "ground_state": {"method": "r²SCAN+U", "program": "dft", "energy_above_hull_meV_per_atom": 1, "magnetic_order": "none"}, "notes_on_the_results": {"notes": ["At Ta, O1, O2, O3, O4, O5, O6, O7, O8 and O9, a coarser mesh of k-points may change the gradient by up to a quarter, or by 0.04 × 10²¹ V/m² where it is small.", "Where the asymmetry is near 1, Vzz's sign and axis say little.", "The remaining notes are on the crystal's structure and ground state.", "The ground state's Fermi level lies about 0.4 eV above a gap of about 2.8 eV, with 1 electron between them for every 48 atoms. A functional without exact exchange, or a high symmetry, can spread out a carrier that the real crystal traps.", "The crystal comes out as a metal with its U, which suits insulators: a U favours moments, and an order of charges or orbitals that would open a gap can be missed."]}, "run_times": {"this_property": ["r²SCAN+U single point with electric field gradients, 2 runs (48 atoms): 38 s (96 k-points) and 57 s (192 k-points) on 16 vCPUs (AMD EPYC)."]}}